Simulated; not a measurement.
{"formula": "Cu2FeAl", "space_group": "P4/mmm", "property": "optical response and colour of a metal", "method": {"name": "r²SCAN", "program": "dft", "known_error": "In our tests on 21 metals, its reflectance near 633 nm missed the measured one by 4 percentage points in the median, but by 19 to 28 in copper, TiN and AuAl₂, and in an earlier test by 38 in VN."}, "notes": ["The spectrum is that of independent particles, without local fields or spin–orbit coupling. The free electrons' damping isn't calculated, but taken as 0.1 eV. The transitions between bands are smeared by 0.1 eV, and their lifetimes, which would smooth peaks and dips, are left out.", "A reflectance is a flat surface's at normal incidence, and the colour is that of its mirror reflection in daylight. They and ε are means over polarisations. The film is free-standing and has that mean ε, and the sunlight is AM1.5G. The sphere is far smaller than the wavelength, and a value for a range is a mean over photon energy. The dip is the lowest clear local minimum from 390 to 750 nm, and its place is only rough.", "r²SCAN puts the filled d bands of Cu too high, so any transitions from them begin too low, in a true metal by some tenths of an eV. These are the figures of the magnetic order that is given, and can change much with that order. The plasma energy and colour can be far off if the moments are false.", "The lowest plasmon is taken as the first energy at which ε₁ rises through zero with an ε₂ under 2, or under 5 if that zero is sharp. The strongest peak of energy loss can lie far higher. Over 8 eV ε₁ often grazes zero, so the plasmon can be many eV wide, and another zero could have counted. Its energy hasn't been tested against measurement.", "The remaining notes are on the crystal's structure and ground state.", "r²SCAN puts the magnetic metals Cr, Fe and Co too low in energy beside many of their compounds, so one that has been made can seem unstable, most of all where that element is among its competing phases.", "r²SCAN can give a metal moments that are too large, or that the real one lacks, and can choose the wrong order."], "structure": {"cell": {"a": 3.623, "c": 3.684}, "sites": [["Cu", "2e", 0, 0.5, 0.5], ["Fe", "1a", 0, 0, 0], ["Al", "1c", 0.5, 0.5, 0]], "relaxed_in": "r²SCAN", "starting_structure": "a calculated one from the Alexandria database"}, "values": {"unscreened_plasma_energy_of_free_electrons_eV": 4.05, "least_unscreened_plasma_energy_over_polarisations_eV": 2.19, "polarisation_of_plasmon_and_onset": "across c", "lowest_plasmon_eV": 18.1, "interband_onset_eV": null, "reflectance_percent": {"450 nm": 65, "550 nm": 60, "633 nm": 68, "650 nm": 68}, "permittivity_at_633_nm": {"ε1": -14, "ε2": 31}, "dip_in_reflectance": {"wavelength_nm": 550, "reflectance_percent": 60}, "interband_ε2": {"0.5 eV": 45, "0.75 eV": 46, "1 eV": 37, "1.25 eV": 26, "1.5 eV": 36, "2 eV": 27, "3 eV": 9.8, "5 eV": 8.3}, "plasmonic_quality_−ε1/ε2_at_633_nm": 0.46, "colour_CIELAB": {"L*": 84, "a*": 3, "b*": 0, "C*": 3}, "sunlight_absorbed_by_an_opaque_piece_percent": 37, "daylight_through_a_10_nm_film_percent": 18, "width_of_hyperbolic_range_eV": 0.0, "absorption_of_a_small_sphere_in_water_um2_per_um3": {"400 to 700 nm": 16, "700 to 1350 nm": 3.8}, "mean_interband_ε2_from_800_to_2500_nm": 37}, "ground_state": {"method": "r²SCAN", "program": "dft", "energy_above_hull_meV_per_atom": 86, "magnetic_order": "antiferromagnetic"}, "notes_on_the_results": {"notes": ["The free electrons' plasma energy is 4.05 eV (4.7 across c and 2.2 along c). The plasmon is given for light polarised across c, where the crystal conducts best. That polarisation's ε₁ first rises through zero at 1.28 eV, but with an ε₂ of 24 that is too damped to count as a plasmon. The lowest zero that is sharp, or has little loss, is the plasmon at 18.10 eV.", "Up to 8 eV, the mean ε₂ of the transitions between bands has local peaks of 43 at 1.7 eV and 10 at 4.6 eV. For light polarised across c, the ε₂ of the transitions between bands is already over 1 at 0.3 eV, the lowest energy that is looked at, so no onset is given. A clear window, in which it stays under 1 just above the plasmon, is looked for only where the plasmon lies under 5 eV.", "At 633 nm, depending on the polarisation, it reflects 65% across c and 75% along c, a contrast of 10 points.", "Between 0.5 and 5 eV, a small sphere of it in water absorbs with its most prominent peak at 3.52 eV, where its cross-section for each volume is 49 μm² per μm³ and ε is −2.6 + 6.8i for the polarisation that absorbs most. By 5 eV that cross-section has risen further, to 63. The sphere's plasmon needs ε₁ near −3.5 and a small ε₂.", "From 0.3 eV, the lowest energy that is looked at, to 1.28 eV, ε₁ is negative for one polarisation and positive for another, and that is the widest of several such stretches. But to count as hyperbolic it has to be larger in size than ε₂ in both, and no such range is 0.05 eV wide. Within that stretch it comes nearest at 0.42 eV, where ε is −73 + 78i across c and 32 + 33i along c."]}, "run_times": {"this_property": ["r²SCAN single point with independent-particle optics (8 atoms, 968 k-points, 484-point k-mesh for the optics, 102 bands, k·p interpolation between the k-points, spin-polarised): 3.6 min on 4 vCPUs (Intel Xeon)."]}}